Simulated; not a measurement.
{"formula": "C17H12BrCl4NO2", "space_group": "P2_1", "property": "relaxed structure and formation energy", "method": {"name": "r²SCAN+rVV10", "program": "dft", "known_error": "On molecular and organic crystals with hydrogen in our tests, none with a Hubbard U, it put 14 formation energies 0.1 eV per atom below their measured enthalpies, and made volumes 5% too small, on average. Its competing phases and elements may have used any of our builds. Put on one zero, their energies agreed within 0.13 meV per atom in nine of ten, but about one magnetic run in fifty ended in another state."}, "notes": ["The hull is built from a list of measured and predicted phases of these elements, in the same method. Most of those were relaxed by a learned potential and then loosely by DFT, which in a few left the potential's cell as it was.", "The formation energy leaves out zero-point energy, which matters with so much hydrogen.", "The cohesive energy is relative to free atoms, and not to free molecules.", "An organic compound can lie far above the hull and still keep, since its bonds change only over high barriers.", "The groups are judged by their atoms' distances, and leave out bonds to metals.", "A label such as C1 counts that element's sites, in the structure's order.", "The formation energy is relative to graphite, H₂ molecules, O₂ molecules, N₂ molecules, solid Br₂ and Cl₂ molecules.", "Our list of phases has no other structure of this formula, so none was compared.", "In a crystal of molecules, the gap in r²SCAN+rVV10 was typically 35 to 45% narrower than by G₀W₀ in our tests."], "values": {"formation_energy_eV_per_atom": -0.124, "energy_above_hull_meV_per_atom": 304, "cohesive_energy_eV_per_atom": 4.89, "band_gap_eV": 3.71, "gap_is_direct": true, "least_direct_gap_eV": 3.71, "density_g_per_cm3": 1.8, "volume_Å3_per_atom": 12.04, "magnetic_order": "none", "covalent_groups_of_non_metals_per_formula_unit": {"C17H12BrCl4NO2": 1}, "dimensions_of_bonding": 0, "is_polar": true, "nearest_neighbours_Å": {"C–H": 1.08, "C–O": 1.21, "C–N": 1.32, "C–C": 1.38, "C–Cl": 1.75, "C–Br": 1.89}, "neighbours": {"C1 and C3": "3 C at 1.39 to 1.49 Å", "C2, C4, C5, C12, C13 and C16": "1 H at 1.08 to 1.09 Å and 2 C at 1.38 to 1.40 Å (C–C–C 117 to 121°)", "C6": "1 H at 1.09 Å and 3 C (1 at 1.47, 1 at 1.49 and 1 at 1.56 Å)", "C7": "2 H at 1.09 Å (111° apart), 1 O at 1.42 Å and 1 C at 1.52 Å (O–C–C 109°)", "C8": "1 C at 1.52 Å and 3 Cl (1 at 1.77, 1 at 1.78 and 1 at 1.79 Å)", "C9": "4 C (2 at 1.49, 1 at 1.51 and 1 at 1.56 Å)", "C10": "1 H at 1.09 Å, 1 N at 1.34 Å and 1 C at 1.40 Å (N–C–C 124°)", "C11": "2 O at 1.21 and 1.35 Å (124° apart) and 1 C at 1.49 Å", "C14": "2 C at 1.39 Å (121° apart) and 1 Br at 1.89 Å", "C15": "2 H at 1.08 Å (116° apart) and 2 C at 1.49 and 1.51 Å (C–C–C 63°)", "C17": "1 N at 1.32 Å, 1 C at 1.39 Å (N–C–C 125°) and 1 Cl at 1.75 Å", "H1, H2, H3, H4, H5, H6, H7, H8, H9, H10, H11 and H12": "1 C at 1.08 to 1.09 Å", "O1": "2 C at 1.35 and 1.42 Å (118° apart)", "O2": "1 C at 1.21 Å", "N": "2 C at 1.32 and 1.34 Å (117° apart)", "Br": "1 C at 1.89 Å", "Cl1, Cl2, Cl3 and Cl4": "1 C at 1.75 to 1.79 Å"}, "lowest_mixture_of_other_formulas": [{"formula": "C", "share_of_atoms": 0.46}, {"formula": "(H3O)Cl", "space_group": "R3m", "share_of_atoms": 0.27, "formation_energy_eV_per_atom": -0.969, "structure_is_from": "the Materials Project"}, {"formula": "NH4Br", "space_group": "P-43m", "share_of_atoms": 0.162, "formation_energy_eV_per_atom": -0.6, "structure_is_from": "the Materials Project"}, {"formula": "HCl", "space_group": "Cmc2_1", "share_of_atoms": 0.108, "formation_energy_eV_per_atom": -0.632, "structure_is_from": "the Materials Project"}], "energy_above_that_mixture_meV_per_atom": 304}, "structure": {"cell": {"a": 5.882, "b": 9.227, "c": 16.504, "beta": 96.02}, "sites": [["C", "2a", 0.0111, 0, 0.229], ["C", "2a", 0.0492, 0.7392, 0.2208], ["C", "2a", 0.0532, 0.2423, 0.098], ["C", "2a", 0.0802, 0.3645, 0.7929], ["C", "2a", 0.0959, 0.1192, 0.0525], ["C", "2a", 0.1201, 0.7494, 0.8438], ["C", "2a", 0.1215, 0.6737, 0.5556], ["C", "2a", 0.1157, 0.2163, 0.483], ["C", "2a", 0.1368, 0.6314, 0.7772], ["C", "2a", 0.1805, 0.3661, 0.0849], ["C", "2a", 0.1951, 0.6955, 0.6992], ["C", "2a", 0.2371, 0.0085, 0.2642], ["C", "2a", 0.2611, 0.1234, 0.9987], ["C", "2a", 0.2723, 0.7503, 0.257], ["C", "2a", 0.32, 0.6499, 0.8475], ["C", "2a", 0.3682, 0.8844, 0.2788], ["C", "2a", 0.3789, 0.253, 0.9931], ["H", "2a", -0.0012, 0.5198, 0.9413], ["H", "2a", 0.026, 0.1343, 0.7945], ["H", "2a", 0.1501, 0.8572, 0.8209], ["H", "2a", 0.1535, 0.4658, 0.1176], ["H", "2a", 0.1874, 0.5885, 0.5188], ["H", "2a", 0.2325, 0.7686, 0.5585], ["H", "2a", 0.2564, 0.3554, 0.8193], ["H", "2a", 0.3052, 0.0294, 0.9645], ["H", "2a", 0.3316, 0.5652, 0.8932], ["H", "2a", 0.3088, 0.1132, 0.283], ["H", "2a", 0.4583, 0.3911, 0.6921], ["H", "2a", 0.4808, 0.6953, 0.8334], ["O", "2a", 0.1037, 0.617, 0.6346], ["O", "2a", 0.3121, 0.8019, 0.6936], ["N", "2a", 0.3405, 0.3723, 0.0332], ["Br", "2a", 0.447, 0.5791, 0.277], ["Cl", "2a", 0.0837, 0.2809, 0.5823], ["Cl", "2a", 0.2321, 0.3535, 0.423], ["Cl", "2a", 0.3058, 0.0653, 0.4898], ["Cl", "2a", 0.4016, 0.7607, 0.0702]], "relaxed_in": "r²SCAN+rVV10", "before_relaxation": {"source": "a measured one from the Crystallography Open Database", "space_group": "P2_1", "cell": {"a": 5.952, "b": 9.286, "c": 16.661, "beta": 96.22}, "sites": [["C", "2a", 0.0168, 0, 0.2303], ["C", "2a", 0.0546, 0.7401, 0.2224], ["C", "2a", 0.0597, 0.238, 0.0983], ["C", "2a", 0.0732, 0.3651, 0.7911], ["C", "2a", 0.0995, 0.1153, 0.053], ["C", "2a", 0.1114, 0.7466, 0.8436], ["C", "2a", 0.1152, 0.6805, 0.5574], ["C", "2a", 0.1188, 0.2211, 0.4824], ["C", "2a", 0.1288, 0.6315, 0.7771], ["C", "2a", 0.186, 0.3605, 0.0849], ["C", "2a", 0.1865, 0.6974, 0.7], ["C", "2a", 0.2408, 0.0084, 0.2649], ["C", "2a", 0.2616, 0.1192, 0.9994], ["C", "2a", 0.2757, 0.7513, 0.258], ["C", "2a", 0.311, 0.6483, 0.8471], ["C", "2a", 0.3711, 0.8846, 0.2791], ["C", "2a", 0.378, 0.2478, 0.993], ["H", "2a", 0.005, 0.5127, 0.9397], ["H", "2a", 0.022, 0.1447, 0.7921], ["H", "2a", 0.141, 0.8607, 0.8231], ["H", "2a", 0.159, 0.4547, 0.1196], ["H", "2a", 0.186, 0.5967, 0.5219], ["H", "2a", 0.228, 0.7727, 0.5618], ["H", "2a", 0.25, 0.3497, 0.8144], ["H", "2a", 0.302, 0.0207, 0.9625], ["H", "2a", 0.321, 0.5617, 0.8919], ["H", "2a", 0.331, 0.1107, 0.2844], ["H", "2a", 0.462, 0.3917, 0.6984], ["H", "2a", 0.462, 0.7017, 0.8345], ["O", "2a", 0.0944, 0.6225, 0.6352], ["O", "2a", 0.3036, 0.802, 0.6957], ["N", "2a", 0.3424, 0.3667, 0.033], ["Br", "2a", 0.449, 0.5818, 0.2773], ["Cl", "2a", 0.0844, 0.2859, 0.58], ["Cl", "2a", 0.2375, 0.3568, 0.4248], ["Cl", "2a", 0.3033, 0.0712, 0.4902], ["Cl", "2a", 0.4107, 0.7559, 0.0711]]}}, "measured": ["Measured at 100 K: a = 5.952 Å, b = 9.286 Å, c = 16.661 Å and β = 96.22° (Sharland et al., Chemical Science, 2021; COD 1564262). The relaxed volume is 2.7% smaller. In the measured cell, the relaxed fractional coordinates put every atom but H within 0.09 Å of its measured place, and every H within 0.14 Å. A measured place of H is often rough, above all where it was found with X-rays, which hardly see H and put it too near the atom that it is bonded to."], "notes_on_the_results": {"notes": ["DFT reaches this structure both by itself and after a learned potential has taken the relaxation's first steps. No distortion of lower symmetry was looked for, except any that an order of spins or orbitals brings, so the crystal may be unstable against one.", "The strongest bonds, judged by their lengths, form separate C₁₇H₁₂O₂NBrCl₄ groups, and the shortest contact between those is H–H at 2.44 Å. Between atoms other than H it is O–Br at 2.94 Å.", "No moments survive from a start with parallel spins.", "The band gap is direct, at a point near k = (0, 0.22, 0). The valence bands are as high at the zone-boundary point k = (0, 0, 0.5), to within 0.01 eV. Here k is in the reciprocal axes of the conventional cell."]}, "run_times": {"relaxation_and_ground_state": ["The learned potential PET-MAD, first guess at the structure, which DFT may not use (74 atoms): 71 s on 4 vCPUs (AMD EPYC).", "r²SCAN+rVV10 single point, 2 runs (74 atoms, 12 k-points, spin-polarised): 22 to 58 s each on 16 vCPUs (Intel Xeon).", "r²SCAN+rVV10 relaxation, 3 runs (74 atoms): from 34 s (8 k-points, 10 steps) to 2.0 min (12 k-points, 13 steps) on 16 vCPUs (Intel Xeon), summing to 3.6 min.", "r²SCAN+rVV10 single point with band energies, 2 runs (74 atoms, 12 k-points): 58 s (bands at 47 k-points) and 64 s (bands at 31 k-points) on 16 vCPUs (Intel Xeon).", "Together these used 1.9 vCPU-hours."]}}